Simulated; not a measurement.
{"formula": "CaH2", "space_group": "Pnma", "property": "point defect", "of": {"defect": "Fe on Ca's site"}, "method": {"name": "HSE06 supercell at one k-point, with the atoms held where r²SCAN left them after a search in PBEsol, and corrected for its size", "program": "VASP 6.6.1, with our DFT code for the band gap and the permittivities, and pydefect 0.10.1 for the correction", "known_error": "Twelve levels of V to Ni in five semiconductors, none an oxide or halide, lay 0.2 eV too near the valence band on average and up to 0.75."}, "notes": ["Charges from +4 to −2 were calculated, in a supercell of 72 atoms whose images lie 9.6 Å apart. There, at one mean-value k-point, away from Γ, VASP relaxed 38 defect structures with PBEsol, and then, with r²SCAN, the best at each charge that the defect held. A relaxation stops, often at its first step in the second functional, once it is predicted to gain under 4 meV more in the first or 8 meV in the second, and that gain is counted. One that runs out of steps may have up to 50 meV left. The size correction (after Kumagai and Oba) uses a static permittivity of 10.5 to 11.1 by axis.", "Where Fe has a partly filled d or f shell, its levels are less sure, since its structures and spins come from semilocal functionals, and a hybrid too can misplace such a shell.", "No charge more positive than +4 was calculated, though it may reach one, so a level may be missing. An electron that might trap itself beside it wasn't sought. Only the nearest neighbours are listed, so longer bonds may be left out.", "The remaining notes are on the crystal's structure and ground state.", "The gap in r²SCAN is typically 20 to 30% too narrow, by our tests."], "caution": "Some of these results are doubtful; see the notes after them.", "structure": {"cell": {"a": 5.888, "b": 3.555, "c": 6.759}, "sites": [["Ca", "4c", 0.2392, 0.25, 0.1111], ["H", "4c", 0.3557, 0.25, 0.4278], ["H", "4c", 0.4737, 0.25, 0.8238]], "relaxed_in": "r²SCAN", "starting_structure": "a measured one from the Crystallography Open Database"}, "values": {"host_band_gap_eV": 4.05, "stable_charges": [4, 2, 1, 0, -1], "further_charges_may_be_stable": true, "transition_levels": [{"charges": "+4/+2", "above_valence_band_eV": 0.91, "below_conduction_band_eV": 3.14}, {"charges": "+2/+1", "above_valence_band_eV": 1.62, "below_conduction_band_eV": 2.43}, {"charges": "+1/0", "above_valence_band_eV": 2.13, "below_conduction_band_eV": 1.93}, {"charges": "0/-1", "above_valence_band_eV": 2.41, "below_conduction_band_eV": 1.65}]}, "ground_state": {"method": "r²SCAN", "program": "our DFT code", "energy_above_hull_meV_per_atom": 0, "magnetic_order": "none"}, "notes_on_the_results": {"notes": ["VASP then ran HSE06 on seven of the defect's structures and on the perfect cell, with the atoms held. Those are the states that were stable in r²SCAN or might become so, with any other spin that lay lowest in PBEsol but that neither of the two could hold, and the hybrid hasn't tested any other charge. The valence-band top is the perfect cell's highest level, moved by r²SCAN's step from its k-point to the true top, and the gap of 4.1 eV is HSE06's by our DFT code.", "As the Fermi level rises through the gap, the defect's charge goes from +4 to +2, then +1, then 0, then −1. (+4/+2) lies 0.91 eV above the valence-band top and 3.14 eV below the conduction-band bottom. It takes more than one electron at once (negative U), and there the charge +3 lies 0.20 eV higher. (+2/+1) lies 1.62 eV above the valence-band top and 2.43 eV below the conduction-band bottom. (+1/0) lies 2.13 eV above the valence-band top and 1.93 eV below the conduction-band bottom. (0/−1) lies 2.41 eV above the valence-band top and 1.65 eV below the conduction-band bottom.", "Counting from the valence-band top, the study from r²SCAN's energies, in the same gap, has (+4/+2) at 0.88 eV; (+2/+1) at 1.81 eV; (+1/0) at 1.99 eV; (0/−1) at 2.89 eV.", "At a charge of 0, it has 6 H at 1.64 to 1.67 Å, where Ca had 9 H at 2.24 to 2.61 Å (of which 3 H are now 3.51 to 3.83 Å away), and lies 0.8 Å off the site, and 2 H atoms have moved 0.9 to 1.1 Å off their sites. At a charge of −1, with three unpaired electrons and 97% of the atoms' spin on one Fe, it has 6 H at 1.85 to 2.11 Å, where Ca had 9 H at 2.24 to 2.61 Å (of which 3 H are now 3.38 to 3.57 Å away), and lies 0.7 Å off the site, and one H atom has moved 0.7 Å away from the defect's site. At a charge of +1, with one unpaired electron and 92% of the atoms' spin on one Fe, it has 6 H at 1.60 to 1.65 Å, where Ca had 9 H at 2.24 to 2.61 Å (of which 3 H are now 3.43 to 3.69 Å away), and lies 0.8 Å off the site, and 4 H atoms have moved 0.7 to 0.9 Å off their sites. At a charge of +2, it has 7 H at 1.51 to 1.62 Å, where Ca had 9 H at 2.24 to 2.61 Å (of which 3 H are now 3.64 to 4.23 Å away), and lies 1.2 Å off the site, and 2 H atoms have moved 1.4 Å towards the defect's site. At a charge of +4, it has 8 H at 1.53 to 1.57 Å, where Ca had 9 H at 2.24 to 2.61 Å (of which 1 H is now 3.42 Å away), and lies 0.6 Å off the site, and 2 H atoms have moved 1.4 to 1.8 Å towards the defect's site.", "At a charge of +4, HSE06 leaves a force of 0.7 eV/Å, net of any in the perfect cell, on an atom, so that state might gain up to some tenths of an eV by relaxing.", "In r²SCAN another spin lay about as low at a charge of 0. The hybrid may not have been run with that spin, so such a charge may be more stable than it seems here.", "HSE06 often makes so wide a gap too narrow, by a few tenths of an eV or, in the widest, by over 2 eV, so levels may lie further from one edge or both than is given, and one just inside the true gap may be missed.", "The remaining notes are on the crystal's structure and ground state.", "Only estimates put some other structures of this formula higher, so one may still be lower. They rest partly on a stored DFT result in VASP's r²SCAN, shifted by a fit to the scale of our DFT code's r²SCAN, and partly on a structure that a learned potential relaxed, and DFT didn't."]}, "run_times": {"this_property": ["Our DFT code, r²SCAN single point (12 atoms, 60 k-points): 5 s on 4 vCPUs (AMD EPYC).", "Our DFT code, HSE06 single point with band energies (12 atoms, 54 k-points, bands at 5 k-points): 27 s on 16 vCPUs (AMD EPYC).", "Our DFT code, r²SCAN single point with band energies (12 atoms, 160 k-points, bands at 4 k-points): 8 s on 4 vCPUs (AMD EPYC).", "Our DFT code, r²SCAN DFPT Γ-point phonons, permittivity and Born charges with their ground state (12 atoms, 60 k-points, further k-points of its own for the field's response): 12 s on 16 vCPUs (AMD EPYC).", "pydefect, finite-size charge corrections, 46 runs: 2 to 3 s each on 4 vCPUs, summing to 1.7 min.", "Its runs, timed or not, include those on the perfect crystal, and the semilocal search for the defect's structures."]}}